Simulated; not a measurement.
{"material": "ZrCr₂ on AlGaN₂(000-1)", "family": "contacts to nitride semiconductors", "design": {"semiconductor": "AlGaN2", "face": "(000-1)", "contact": "ZrCr2"}, "name": "ZrCr₂ on AlGaN₂(000-1)", "semiconductor": "AlGaN2", "semiconductor_face": "(000-1)", "contact": "ZrCr2", "contact_structure": "relaxed from COD 1524738", "contact_space_group": "Fd-3m", "spin": "none, so any magnetic order is left out", "terminating_element": null, "segregated_element": null, "method": "Periodic cells of alternating semiconductor and contact, each with two interfaces and its own orientation of the contact, which takes the strain. The learned potential PET-MAD chose each cell's endings and arrangement. Our DFT code then relaxed all but the semiconductor's middle in r²SCAN (PAW, 480 eV). A barrier joins r²SCAN's Fermi level to the bulk's HSE06 band edges through the electrostatic potential in that middle, with spin–orbit coupling in the valence edge. It is the named face's, and the interface energy is the mean of that face's and the opposite one's. The interface energy is against the bulk semiconductor and the strained contact, whose strain energy is the learned potential's, at the chemical potentials given, which are in the middle of any range that is left free, and against the pure element for any added atoms. That with no reservoir has each cell at the potentials that favour it least, of those that the two crystals allow with the difference between the two mixed elements held as given. A relaxation has settled once its forces are under 0.12 eV/Å and the next step promises under 0.03 eV, or once they are under 0.35 eV/Å and two steps have gained under 0.03 eV.", "check_against_measurements": {"summary": "This method failed its comparison with measurements on such contacts. Against published electron barriers of 13 contacts on GaN and AlN, it was 1.16 eV off (root mean square), though studies of n-type and p-type layers differ by more than that among themselves. Within one study, the difference between two contacts was 1.00 eV off, which is worse than the 0.42 eV of predicting none. AlGaN₂, BN, most compounds and interface energies are unchecked. That comparison came before the search was made to favour stoichiometric faces, and a rerun of most of its cases was still worse than predicting none. The calculated gaps of GaN and AlN are 3.15 and 5.61 eV, against a measured 3.43 (Liu et al., MRS Proceedings) and 6.02 (Physical Review B 82, 075208, 2010). So these values are this method's, and aren't known to be a real contact's.", "properties": {}}, "notes": ["across this face the ordered alloy is a stack of pure planes, and each face is tried with only three of its four endings, so which parent compound's layer the contact meets, and a surplus of up to a plane, needn't be a preference", "on this polar face the barrier is rough, as the potential's slope in the semiconductor's middle is followed in a straight line to the face", "every interface is clean and at 0 K; the search lets the outer 3 to 4 Å of each crystal mix, which for a reactive metal can take up most or all of the contact, as that may be only 11 Å thick", "the search is short and can miss the lowest arrangement, and the barriers have no image lowering or band bending", "the k-mesh is shifted to leave out the zone's centre, so states at a band's very edge aren't sampled; a negative barrier means that the Fermi level lies in the band, and its size is rough", "VASP supplied the band edges' small steps from the k-mesh to the true extrema, and the spin–orbit shift", "the two mixed elements' chemical potentials differ as the energies of formation of AlN and GaN do, or as nearly as the contact allows", "in choosing the cells, any more or less N than a stoichiometric face has was priced at whichever end of the semiconductor's range of chemical potentials favours it least", "AlGaN₂ is an ordered crystal, which stands for the alloy with equal parts", "the search could add or remove outer atoms, so the element that meets the contact needn't be the one that usually ends this face"], "caution": "Some of these results are doubtful; see the notes after them.", "electron_barrier_eV": 1.51, "hole_barrier_eV": 2.68, "hse06_band_gap_eV": 4.18, "interface_energy_J_per_m2": -0.14, "interface_energy_with_no_reservoir_J_per_m2": 0.63, "values_are": "means over the cells", "cells_without_a_result": 0, "barrier_standard_error_eV": 0.27, "barrier_standard_error_is": "from the 0.27 eV by which such a contact's cells usually scatter", "chemical_potentials_against_the_elements_eV": {"Al": -2.6, "Ga": -0.65, "N": -0.65, "Zr": 0.0, "Cr": 0.0}, "cells": [{"contact_face": "(111)", "contact_strains_percent": [-4.4, -4.4], "area_angstrom2": 60.0, "formula": "Al26Cr38Ga28N63Zr24", "electron_barrier_eV": 1.51, "hole_barrier_eV": 2.68, "interface_energy_J_per_m2": -0.14, "rough_electron_barrier_at_the_opposite_face_eV": 1.27, "k_mesh": [4, 4, 1], "largest_force_eV_per_angstrom": 0.147, "relaxation_settled": true, "thickest_mixed_layer_angstrom": 1.9, "contact_atoms": 62, "contact_atoms_over_3.6_angstrom_from_the_semiconductors": 35, "structure_from_the_learned_potential": {"lattice_angstrom": [[6.291, 5.448, 0.0], [-7.864, 2.724, 0.0], [-1.898, -0.76, 36.276]], "species": ["Cr", "Cr", "Cr", "Cr", "Cr", "Cr", "Cr", "Cr", "Cr", "N", "Zr", "Zr", "Cr", "Cr", "Zr", "N", "Zr", "N", "N", "N", "N", "Zr", "N", "Zr", "Ga", "Ga", "Ga", "N", "Ga", "N", "N", "N", "N", "N", "N", "Ga", "Ga", "Ga", "Al", "Al", "Al", "Al", "Al", "Al", "Al", "N", "N", "N", "N", "N", "N", "N", "Ga", "Ga", "Ga", "Ga", "Ga", "Ga", "Ga", "N", "N", "N", "N", "N", "N", "N", "Al", "Al", "Al", "Al", "Al", "Al", "Al", "N", "N", "N", "N", "N", "N", "N", "Ga", "Ga", "Ga", "Ga", "Ga", "Ga", "Ga", "N", "N", "N", "N", "N", "N", "N", "Al", "Al", "Al", "Al", "Al", "Al", "Al", "N", "N", "N", "N", "N", "N", "N", "Ga", "Ga", "Ga", "Ga", "Ga", "Ga", "Ga", "N", "N", "N", "N", "N", "N", "N", "Al", "Al", "Al", "Al", "Al", "Zr", "N", "N", "N", "N", "N", "N", "N", "Zr", "Zr", "Cr", "Cr", "Cr", "Zr", "Zr", "Zr", "Cr", "Cr", "Cr", "Cr", "Cr", "Cr", "Cr", "Cr", "Cr", "Zr", "Zr", "Zr", "Cr", "Cr", "Cr", "Zr", "Zr", "Zr", "Cr", "Cr", "Cr", "Cr", "Cr", "Cr", "Cr", "Cr", "Cr", "Zr", "Zr", "Zr", "Cr", "Cr", "Cr", "Zr", "Zr", "Zr"], "cartesian_positions_angstrom": [[-0.58, 7.531, -13.273], [-0.55, 1.426, -13.35], [-2.289, 3.335, -13.338], [2.616, 4.292, -13.197], [-2.888, 1.122, -13.2], [-1.467, 5.402, -13.147], [-3.876, 5.106, -13.218], [1.006, 5.858, -13.061], [1.745, 1.903, -13.11], [0.713, 0.763, -11.885], [5.017, 4.786, -11.764], [-4.704, 2.715, -11.615], [1.738, 3.546, -11.243], [-0.126, 5.476, -10.96], [-1.276, 2.524, -10.93], [-1.714, 6.174, -9.879], [-3.292, 5.011, -10.499], [0.191, 3.81, -10.073], [3.098, 3.718, -9.94], [0.91, 6.792, -9.842], [-3.095, 3.024, -9.902], [2.758, 5.84, -10.246], [-1.369, 0.694, -9.871], [-7.171, 2.665, -9.93], [3.118, 3.657, -7.964], [0.048, 3.654, -8.064], [-3.119, 3.474, -7.944], [-3.217, 5.364, -7.342], [-1.515, 0.895, -7.908], [3.088, 5.518, -7.407], [-1.518, 8.124, -7.326], [1.571, 2.824, -7.236], [-1.487, 2.714, -7.316], [-0.048, 5.399, -7.25], [-4.679, 2.744, -7.152], [-1.628, 6.249, -7.875], [1.384, 6.463, -7.862], [-6.129, 3.77, -7.86], [-4.705, 2.728, -5.296], [-3.163, 5.427, -5.389], [-1.546, 2.724, -5.39], [-0.014, 5.426, -5.352], [0.016, -0.011, -5.396], [1.567, 2.752, -5.346], [3.134, 5.462, -5.416], [-6.294, 3.644, -4.817], [3.153, 3.649, -4.841], [-3.121, 3.628, -4.81], [-1.589, 6.346, -4.841], [-1.573, 0.899, -4.865], [-0.003, 3.628, -4.798], [1.566, 6.342, -4.821], [-6.291, 3.632, -2.846], [3.145, 3.632, -2.846], [-3.145, 3.632, -2.846], [-1.573, 6.356, -2.846], [-1.573, 0.908, -2.846], [0.0, 3.632, -2.846], [1.573, 6.356, -2.846], [-4.718, 2.724, -2.178], [-3.145, 5.448, -2.178], [-1.573, 2.724, -2.178], [0.0, 5.448, -2.178], [0.0, 0.0, -2.178], [1.573, 2.724, -2.178], [3.145, 5.448, -2.178], [-4.718, 2.724, -0.286], [-3.145, 5.448, -0.286], [-1.573, 2.724, -0.286], [0.0, 5.448, -0.286], [0.0, 0.0, -0.286], [1.573, 2.724, -0.286], [3.145, 5.448, -0.286], [-6.291, 3.632, 0.286], [3.145, 3.632, 0.286], [-3.145, 3.632, 0.286], [-1.573, 6.356, 0.286], [-1.573, 0.908, 0.286], [0.0, 3.632, 0.286], [1.573, 6.356, 0.286], [-6.291, 3.632, 2.252], [3.145, 3.632, 2.252], [-3.145, 3.632, 2.252], [-1.573, 6.356, 2.252], [-1.573, 0.908, 2.252], [0.0, 3.632, 2.252], [1.573, 6.356, 2.252], [-4.718, 2.724, 2.919], [-3.145, 5.448, 2.919], [-1.573, 2.724, 2.919], [0.0, 5.448, 2.919], [0.0, 0.0, 2.919], [1.573, 2.724, 2.919], [3.145, 5.448, 2.919], [-4.713, 2.729, 4.802], [-3.145, 5.442, 4.804], [-1.572, 2.728, 4.811], [0.002, 5.44, 4.801], [-0.001, 0.001, 4.801], [1.567, 2.73, 4.8], [3.148, 5.451, 4.804], [-6.289, 3.635, 5.393], [3.143, 3.631, 5.387], [-3.152, 3.634, 5.395], [-1.567, 6.354, 5.391], [-1.572, 0.902, 5.384], [0.006, 3.634, 5.404], [1.568, 6.358, 5.399], [-6.283, 3.65, 7.325], [1.556, 6.355, 7.333], [-1.566, 6.35, 7.325], [3.142, 3.626, 7.32], [-1.568, 0.98, 7.332], [-3.098, 3.604, 7.36], [-0.047, 3.596, 7.374], [-1.581, 2.722, 8.052], [6.288, 5.453, 7.997], [3.149, 5.455, 8.012], [-3.145, 5.457, 8.001], [-4.727, 2.721, 8.038], [1.579, 2.731, 8.051], [0.006, 5.435, 8.058], [0.009, 0.042, 9.816], [-3.136, 5.477, 9.844], [-4.725, 2.79, 9.873], [1.605, 2.745, 9.911], [-0.047, 5.368, 9.904], [3.191, 5.509, 10.113], [-6.293, 3.655, 10.55], [-1.566, 6.369, 10.503], [3.19, 3.526, 10.63], [-3.369, 3.8, 10.623], [1.38, 6.455, 10.692], [-1.298, 0.866, 10.855], [0.206, 3.673, 10.766], [-1.707, 2.904, 11.426], [-0.15, 7.403, 12.071], [-2.061, 5.724, 12.474], [0.573, 1.767, 12.281], [2.285, 6.761, 12.646], [-4.562, 4.505, 12.474], [0.738, 4.536, 12.782], [4.815, 5.444, 12.938], [-0.424, 2.387, 14.359], [-1.958, 4.25, 14.338], [-2.762, 2.068, 14.438], [-1.239, 6.426, 14.461], [1.167, 7.023, 14.505], [1.89, 2.869, 14.555], [2.7, 5.169, 14.635], [-6.789, 3.323, 14.483], [-3.648, 6.054, 14.616], [5.065, 5.594, 16.097], [-4.372, 3.834, 16.0], [0.377, 4.684, 16.048], [-0.167, 7.418, 16.603], [-1.742, 2.885, 16.502], [2.971, 3.803, 16.777], [2.457, 6.563, 17.19], [0.862, 1.964, 17.178], [-2.245, 5.58, 17.179], [-5.436, 2.892, 18.757], [-0.697, 3.778, 18.748], [4.047, 4.709, 18.788], [-1.486, 7.877, 18.782], [-3.03, 3.344, 18.748], [1.66, 4.26, 18.782], [0.097, 6.067, 18.771], [-1.476, 1.558, 18.766], [-4.622, 5.132, 18.79], [2.465, 6.571, 20.341], [0.851, 2.0, 20.381], [-2.236, 5.56, 20.37], [5.068, 5.608, 20.896], [-4.383, 3.812, 20.866], [0.398, 4.738, 20.906], [-0.215, 7.44, 21.478], [-1.698, 2.919, 21.614], [3.012, 3.815, 21.422]]}, "structure_relaxed_in_r2scan": {"lattice_angstrom": [[6.291, 5.448, 0.0], [-7.864, 2.724, 0.0], [-1.597, -0.535, 36.265]], "species": ["Cr", "Cr", "Cr", "Cr", "Cr", "Cr", "Cr", "Cr", "Cr", "N", "Zr", "Zr", "Cr", "Cr", "Zr", "N", "Zr", "N", "N", "N", "N", "Zr", "N", "Zr", "Ga", "Ga", "Ga", "N", "Ga", "N", "N", "N", "N", "N", "N", "Ga", "Ga", "Ga", "Al", "Al", "Al", "Al", "Al", "Al", "Al", "N", "N", "N", "N", "N", "N", "N", "Ga", "Ga", "Ga", "Ga", "Ga", "Ga", "Ga", "N", "N", "N", "N", "N", "N", "N", "Al", "Al", "Al", "Al", "Al", "Al", "Al", "N", "N", "N", "N", "N", "N", "N", "Ga", "Ga", "Ga", "Ga", "Ga", "Ga", "Ga", "N", "N", "N", "N", "N", "N", "N", "Al", "Al", "Al", "Al", "Al", "Al", "Al", "N", "N", "N", "N", "N", "N", "N", "Ga", "Ga", "Ga", "Ga", "Ga", "Ga", "Ga", "N", "N", "N", "N", "N", "N", "N", "Al", "Al", "Al", "Al", "Al", "Zr", "N", "N", "N", "N", "N", "N", "N", "Zr", "Zr", "Cr", "Cr", "Cr", "Zr", "Zr", "Zr", "Cr", "Cr", "Cr", "Cr", "Cr", "Cr", "Cr", "Cr", "Cr", "Zr", "Zr", "Zr", "Cr", "Cr", "Cr", "Zr", "Zr", "Zr", "Cr", "Cr", "Cr", "Cr", "Cr", "Cr", "Cr", "Cr", "Cr", "Zr", "Zr", "Zr", "Cr", "Cr", "Cr", "Zr", "Zr", "Zr"], "cartesian_positions_angstrom": [[-0.803, 7.522, -13.186], [-0.915, 1.309, -13.527], [-2.484, 3.31, -13.353], [2.309, 4.198, -13.077], [-3.129, 1.016, -13.217], [-1.712, 5.406, -13.128], [-4.097, 5.078, -13.138], [0.764, 5.854, -13.055], [1.551, 1.778, -12.874], [0.071, 0.822, -12.029], [4.754, 4.715, -11.681], [-4.632, 2.615, -11.601], [1.786, 3.419, -11.033], [-0.103, 5.501, -10.955], [-1.221, 2.496, -11.055], [-1.699, 6.228, -9.941], [-3.217, 4.923, -10.499], [0.202, 3.781, -10.066], [3.25, 3.767, -9.916], [0.889, 6.776, -9.809], [-3.066, 2.949, -9.879], [2.77, 5.889, -10.173], [-1.341, 0.719, -9.833], [-7.156, 2.746, -10.146], [3.145, 3.649, -7.96], [0.041, 3.644, -8.054], [-3.123, 3.448, -7.945], [-3.182, 5.361, -7.34], [-1.498, 0.895, -7.919], [3.076, 5.522, -7.391], [-1.521, 8.119, -7.297], [1.58, 2.828, -7.237], [-1.487, 2.711, -7.286], [-0.071, 5.397, -7.252], [-4.713, 2.765, -7.158], [-1.615, 6.288, -7.963], [1.35, 6.482, -7.853], [-6.157, 3.784, -7.965], [-4.714, 2.739, -5.315], [-3.151, 5.43, -5.408], [-1.547, 2.718, -5.388], [-0.022, 5.426, -5.367], [0.019, -0.012, -5.4], [1.57, 2.747, -5.366], [3.126, 5.466, -5.43], [-6.294, 3.647, -4.793], [3.157, 3.648, -4.831], [-3.122, 3.63, -4.797], [-1.584, 6.348, -4.814], [-1.575, 0.895, -4.837], [-0.002, 3.628, -4.784], [1.557, 6.35, -4.808], [-6.291, 3.632, -2.846], [3.145, 3.632, -2.846], [-3.145, 3.632, -2.846], [-1.573, 6.356, -2.846], [-1.573, 0.908, -2.846], [0.0, 3.632, -2.846], [1.573, 6.356, -2.846], [-4.718, 2.724, -2.178], [-3.145, 5.448, -2.178], [-1.573, 2.724, -2.178], [0.0, 5.448, -2.178], [0.0, 0.0, -2.178], [1.573, 2.724, -2.178], [3.145, 5.448, -2.178], [-4.718, 2.724, -0.286], [-3.145, 5.448, -0.286], [-1.573, 2.724, -0.286], [0.0, 5.448, -0.286], [0.0, 0.0, -0.286], [1.573, 2.724, -0.286], [3.145, 5.448, -0.286], [-6.291, 3.632, 0.286], [3.145, 3.632, 0.286], [-3.145, 3.632, 0.286], [-1.573, 6.356, 0.286], [-1.573, 0.908, 0.286], [0.0, 3.632, 0.286], [1.573, 6.356, 0.286], [-6.291, 3.632, 2.252], [3.145, 3.632, 2.252], [-3.145, 3.632, 2.252], [-1.573, 6.356, 2.252], [-1.573, 0.908, 2.252], [0.0, 3.632, 2.252], [1.573, 6.356, 2.252], [-4.718, 2.724, 2.919], [-3.145, 5.448, 2.919], [-1.573, 2.724, 2.919], [0.0, 5.448, 2.919], [0.0, 0.0, 2.919], [1.573, 2.724, 2.919], [3.145, 5.448, 2.919], [-4.717, 2.729, 4.811], [-3.145, 5.44, 4.814], [-1.573, 2.725, 4.823], [0.003, 5.442, 4.809], [-0.005, -0.001, 4.812], [1.568, 2.73, 4.811], [3.148, 5.45, 4.814], [-6.294, 3.634, 5.384], [3.145, 3.632, 5.38], [-3.155, 3.63, 5.384], [-1.566, 6.352, 5.385], [-1.574, 0.902, 5.381], [0.006, 3.638, 5.387], [1.57, 6.359, 5.391], [-6.292, 3.645, 7.332], [1.564, 6.358, 7.344], [-1.564, 6.344, 7.336], [3.145, 3.628, 7.331], [-1.575, 0.967, 7.357], [-3.106, 3.599, 7.366], [-0.042, 3.606, 7.372], [-1.573, 2.726, 8.024], [6.287, 5.445, 7.983], [3.142, 5.451, 8.001], [-3.141, 5.442, 7.977], [-4.732, 2.725, 8.026], [1.571, 2.731, 8.015], [0.011, 5.437, 8.048], [-0.013, 0.018, 9.831], [-3.132, 5.432, 9.841], [-4.744, 2.793, 9.89], [1.612, 2.725, 9.89], [-0.038, 5.413, 9.924], [3.127, 5.43, 10.145], [-6.337, 3.67, 10.511], [-1.589, 6.34, 10.48], [3.196, 3.454, 10.54], [-3.33, 3.741, 10.624], [1.376, 6.489, 10.687], [-1.403, 0.827, 10.737], [0.27, 3.721, 10.778], [-1.615, 2.857, 11.275], [-0.144, 7.484, 12.114], [-2.015, 5.865, 12.479], [0.866, 1.87, 12.382], [2.276, 6.855, 12.68], [-4.359, 4.345, 12.617], [0.611, 4.66, 12.834], [4.968, 5.678, 12.946], [-0.383, 2.561, 14.452], [-1.947, 4.371, 14.43], [-2.737, 2.195, 14.428], [-1.224, 6.605, 14.528], [1.141, 7.172, 14.558], [1.971, 3.053, 14.548], [2.743, 5.331, 14.567], [-6.718, 3.523, 14.48], [-3.579, 6.233, 14.572], [5.11, 5.777, 16.1], [-4.319, 3.984, 16.035], [0.4, 4.843, 16.073], [-0.127, 7.582, 16.64], [-1.692, 3.06, 16.597], [3.015, 3.969, 16.705], [2.494, 6.72, 17.166], [0.911, 2.138, 17.204], [-2.22, 5.755, 17.194], [-5.396, 3.07, 18.771], [-0.634, 3.949, 18.798], [4.068, 4.863, 18.77], [-1.439, 8.044, 18.806], [-2.989, 3.516, 18.769], [1.697, 4.417, 18.774], [0.125, 6.244, 18.776], [-1.431, 1.708, 18.779], [-4.576, 5.314, 18.785], [2.484, 6.724, 20.309], [0.916, 2.155, 20.432], [-2.202, 5.739, 20.397], [5.115, 5.764, 20.891], [-4.297, 3.956, 20.875], [0.389, 4.88, 20.912], [-0.156, 7.621, 21.523], [-1.626, 3.063, 21.64], [3.028, 3.956, 21.43]]}}], "notes_on_the_results": {"notes": ["in cell 1 one or more of the contact's atoms have at least four N neighbours, as in their nitride, which the mixed layer's thickness can miss; the barrier is that of this reacted interface", "in cell 1 the two interfaces together hold much more N than the semiconductor's formula gives, as the search could add and remove atoms; a real contact with less N to draw on could have another barrier", "in its cell the two crystals have mixed, so the interface isn't abrupt: the barrier there is that of the mixed layer found, and not of the contact's own crystal and face, and the interface energy includes the heat of that reaction, as far as this thin cell and short search let it go", "the search could add or remove atoms at the chemical potentials given, as if from a reservoir, and the interface energy includes what that gained; had the two crystals been their only source, with pure elements left over or the alloy's proportions shifted, the same cells would give 0.63 J/m², or less if those elements reacted in turn"]}, "run_times": ["structure search with the learned potential PET-MAD, 2 runs (179 to 181 atoms): 1,105 to 1,173 s each on 16 vCPUs (AMD EPYC).", "r²SCAN relaxation in our DFT code (179 atoms): 695 s on 16 vCPUs (Intel Xeon).", "r²SCAN single point in our DFT code (179 atoms): 1,408 s on 16 vCPUs (AMD EPYC)."]}